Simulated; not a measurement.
{"material": "amorphous Hf₀.₇Sm₀.₃O₁.₈₅ on 4H-SiC", "family": "amorphous insulators on GaN and silicon carbide", "design": {"channel": "4H-SiC", "host": "Hf", "guest": "Sm", "share": 0.3, "nitrogen": 0}, "what": "one cell of amorphous Hf₀.₇Sm₀.₃O₁.₈₅", "formula": "Hf24Sm10O63", "method": "Quenched from the melt with the learned potential PET-MAD, which also gave the vibrations, and relaxed with its cell in r²SCAN (our DFT code). The gap with vibrations is from one snapshot, so its difference from the gap at rest is noisy. A gap is at Γ. It passes over one filled level for every 20 anions, and up to as many empty ones that are spread over fewer than ten atoms. The optical permittivity is from r²SCAN in VASP.", "check_against_measurements": {"summary": "Barriers for holes were compared with 18 photoemission values from three groups, mostly of simple oxides on GaN. A change of insulator within one group's values was 0.63 eV off, against 1.03 eV for predicting no change, but among the metal oxides alone it was hardly better than predicting no change. Barriers for electrons failed the same check (1.6 eV off, no better than no change), and oxynitrides, the interface's own dipole and the other properties are unchecked.", "properties": {"barrier for holes": {"bar": "missed, with an error in a change of 0.63 eV, where 0.5 was allowed and predicting no change gives 1.03", "least_change_taken_as_resolved": "0.65 eV"}}, "failed": {"barrier for electrons": "an error in a change of 1.63 eV, against a bar of 0.50 and 1.60 for predicting no change"}}, "known_limit": "Against 12 measured cases on GaN and SiC, ten of this method's conduction edges were within about 0.8 eV, as often high as low. MgO's was about 3 eV too low, and that of an oxide of Al and Ti 1.5 eV too high. So a change in the barrier for electrons between insulators was no better than predicting none. Where our DFT code holds a lanthanide's 4f shell in the core, it uses pslibrary's PAW files with an added f projector. That projector was set by agreement with VASP, so a repeat in VASP isn't wholly independent.", "caveats": ["The learned potential treated Sm as Y. DFT has Sm with its 4f shell in the core, so the edges leave out any 4f levels.", "By our own rule, a cell is partly crystallised if its cations' strongest Bragg peak is over half a perfect crystal's. Glassy ones have 0.15 to 0.4 of it, and some lie between.", "The hybrid's gaps of these glasses can miss those of real films by about 2 eV either way. Silica's is 9.9 eV against a measured 8.9 (Afanas'ev and Stesmans, 2000), and MgO's barriers on GaN are 2.3 eV for holes and 0.1 for electrons, against a measured 1.2 and 2.8 (Supardan and colleagues, 2019)."], "quench_ps": 14.1, "partly_crystallised": false, "density_g_cm3": 8.105, "optical_permittivity_zz": 3.883, "gap_ev": {"r2scan": 4.4, "hse06": 5.432, "dielectric_dependent_pbe0": 6.257, "dielectric_dependent_pbe0_with_vibrations": 6.131}, "cations": {"Hf": {"anions_around": 5.958, "median_bond_angstrom": 2.081}, "Sm": {"anions_around": 6.8, "median_bond_angstrom": 2.374}}, "largest_force_left_ev_angstrom": 0.059, "structure_from_learned_potential": {"lattice_angstrom": [[11.107, 0.0, 0.0], [0.0, 11.107, 0.0], [0.0, 0.0, 11.107]], "sites_fractional": [["O", 0.8045, 0.1156, 0.5412], ["Hf", 0.8778, 0.0661, 0.3851], ["Hf", 0.1035, 0.5778, 0.9401], ["Hf", 0.3324, 0.4204, 0.4897], ["O", 0.2876, 0.5911, 0.8731], ["O", 0.7342, 0.0516, 0.7494], ["O", 0.679, 0.5721, 0.5498], ["Hf", 0.7585, 0.7323, 0.4851], ["O", 0.2653, 0.5488, 0.2327], ["Sm", 0.3704, 0.6791, 0.037], ["O", 0.4147, 0.7718, 0.2076], ["O", 0.7802, 0.1137, 0.981], ["Hf", 0.6527, 0.3899, 0.6229], ["O", 0.6229, 0.7049, 0.3597], ["O", 0.023, 0.4849, 0.2919], ["O", 0.5579, 0.2376, 0.7002], ["O", 0.408, 0.7942, 0.4579], ["Sm", 0.1413, 0.1958, 0.5283], ["O", 0.8534, 0.6012, 0.7309], ["O", 0.6963, 0.3365, 0.4649], ["O", 0.7208, 0.8587, 0.1335], ["Hf", 0.9164, 0.7723, 0.7362], ["O", 0.3243, 0.2735, 0.1942], ["Hf", 0.7348, 0.5909, 0.8939], ["O", 0.7847, 0.5099, 0.2824], ["Sm", 0.6003, 0.5299, 0.243], ["Hf", 0.1021, 0.889, 0.4777], ["O", 0.4888, 0.9827, 0.6779], ["O", 0.0973, 0.5072, 0.7693], ["Sm", 0.5406, 0.8297, 0.7988], ["O", 0.7607, 0.1106, 0.2589], ["O", 0.2643, 0.3378, 0.6329], ["O", 0.2256, 0.5807, 0.5049], ["O", 0.018, 0.024, 0.5683], ["Sm", 0.4449, 0.3325, 0.0394], ["Hf", 0.9066, 0.0932, 0.6932], ["O", 0.9371, 0.9171, 0.0771], ["O", 0.9646, 0.4694, 0.531], ["O", 0.174, 0.7141, 0.0426], ["Hf", 0.3954, 0.007, 0.0067], ["O", 0.832, 0.857, 0.6048], ["O", 0.9852, 0.9315, 0.3312], ["O", 0.225, 0.0222, 0.019], ["Hf", 0.5127, 0.6524, 0.5356], ["Hf", 0.7877, 0.9329, 0.9722], ["Hf", 0.7332, 0.2221, 0.1226], ["Hf", 0.8783, 0.8194, 0.2242], ["O", 0.0104, 0.2433, 0.6861], ["O", 0.4308, 0.1454, 0.8922], ["Hf", 0.3799, 0.2347, 0.7298], ["O", 0.7627, 0.7789, 0.8635], ["O", 0.9864, 0.2048, 0.3871], ["O", 0.1492, 0.7505, 0.3595], ["O", 0.0974, 0.4448, 0.0658], ["O", 0.5452, 0.6599, 0.9044], ["Sm", 0.2091, 0.6759, 0.6902], ["Hf", 0.453, 0.5342, 0.8013], ["O", 0.7962, 0.3353, 0.7162], ["O", 0.5957, 0.9754, 0.934], ["O", 0.4704, 0.4743, 0.6198], ["O", 0.2303, 0.8578, 0.6096], ["O", 0.6239, 0.2765, 0.9795], ["O", 0.9397, 0.951, 0.8267], ["Hf", 0.3612, 0.9673, 0.5472], ["Sm", 0.5695, 0.8887, 0.2765], ["Hf", 0.3178, 0.6905, 0.3347], ["O", 0.4402, 0.5532, 0.393], ["O", 0.501, 0.032, 0.4182], ["O", 0.4298, 0.277, 0.4449], ["O", 0.7195, 0.5445, 0.0664], ["O", 0.3854, 0.849, 0.9277], ["O", 0.9139, 0.5329, 0.941], ["O", 0.2861, 0.1065, 0.6452], ["O", 0.8672, 0.3242, 0.1589], ["O", 0.0351, 0.7263, 0.5844], ["O", 0.5765, 0.2899, 0.2138], ["Hf", 0.4557, 0.1855, 0.2977], ["Hf", 0.0495, 0.6032, 0.4324], ["Hf", 0.8934, 0.5088, 0.1312], ["Sm", 0.1012, 0.8847, 0.9745], ["O", 0.744, 0.9032, 0.3894], ["O", 0.614, 0.7946, 0.5982], ["O", 0.4678, 0.5108, 0.0915], ["O", 0.2237, 0.0168, 0.4309], ["O", 0.4723, 0.0441, 0.169], ["O", 0.9039, 0.7053, 0.3821], ["Hf", 0.18, 0.4007, 0.2225], ["Hf", 0.6234, 0.1434, 0.8579], ["O", 0.4179, 0.6853, 0.6925], ["Hf", 0.9497, 0.4306, 0.7041], ["O", 0.1951, 0.346, 0.3979], ["Sm", 0.8659, 0.3648, 0.3822], ["Sm", 0.6535, 0.9937, 0.5667], ["O", 0.0728, 0.7415, 0.8309], ["O", 0.6299, 0.4814, 0.7975], ["O", 0.9401, 0.6816, 0.1398], ["O", 0.3875, 0.3724, 0.8526]]}, "structure_after_r2scan": {"lattice_angstrom": [[11.363, -0.101, 0.058], [-0.101, 11.063, 0.215], [0.058, 0.215, 11.08]], "sites_fractional": [["O", 0.8151, 0.1301, 0.5308], ["Hf", 0.8916, 0.0663, 0.3813], ["Hf", 0.102, 0.5707, 0.9383], ["Hf", 0.3318, 0.4237, 0.4935], ["O", 0.2884, 0.5782, 0.8722], ["O", 0.7362, 0.0543, 0.7479], ["O", 0.6775, 0.5829, 0.5619], ["Hf", 0.7611, 0.7409, 0.4898], ["O", 0.2659, 0.5531, 0.2304], ["Sm", 0.3689, 0.6656, 0.0432], ["O", 0.4073, 0.7801, 0.2054], ["O", 0.7796, 0.1153, 0.9819], ["Hf", 0.6467, 0.3992, 0.6213], ["O", 0.6244, 0.704, 0.3661], ["O", 0.0227, 0.4877, 0.2938], ["O", 0.5614, 0.2369, 0.6957], ["O", 0.4077, 0.798, 0.454], ["Sm", 0.1444, 0.1973, 0.5311], ["O", 0.8549, 0.5981, 0.7319], ["O", 0.6693, 0.3635, 0.4511], ["O", 0.7228, 0.8589, 0.1324], ["Hf", 0.9197, 0.7684, 0.7372], ["O", 0.3134, 0.274, 0.2053], ["Hf", 0.7323, 0.5861, 0.8976], ["O", 0.793, 0.5165, 0.2893], ["Sm", 0.603, 0.5046, 0.2625], ["Hf", 0.1066, 0.8909, 0.4714], ["O", 0.4866, 0.9884, 0.6739], ["O", 0.0927, 0.5002, 0.7698], ["Sm", 0.5502, 0.8294, 0.7975], ["O", 0.767, 0.1122, 0.2647], ["O", 0.2688, 0.3367, 0.6396], ["O", 0.2231, 0.5821, 0.499], ["O", 0.0154, 0.0202, 0.5579], ["Sm", 0.4396, 0.3187, 0.0409], ["Hf", 0.9061, 0.0836, 0.6872], ["O", 0.9338, 0.9263, 0.0767], ["O", 0.9656, 0.4708, 0.5331], ["O", 0.1708, 0.7034, 0.0387], ["Hf", 0.399, 0.9971, 0.0069], ["O", 0.8335, 0.8608, 0.6097], ["O", 0.9911, 0.9315, 0.3257], ["O", 0.2339, 0.0186, 0.0162], ["Hf", 0.5157, 0.6601, 0.5316], ["Hf", 0.7898, 0.9341, 0.9704], ["Hf", 0.7301, 0.2199, 0.1243], ["Hf", 0.8762, 0.8237, 0.225], ["O", 0.0022, 0.237, 0.6881], ["O", 0.4373, 0.1361, 0.8879], ["Hf", 0.3864, 0.2276, 0.7271], ["O", 0.7659, 0.7745, 0.8669], ["O", 0.9967, 0.2066, 0.3712], ["O", 0.1509, 0.7548, 0.3566], ["O", 0.0937, 0.4415, 0.0709], ["O", 0.5479, 0.6505, 0.9063], ["Sm", 0.2123, 0.67, 0.6879], ["Hf", 0.4557, 0.5316, 0.8015], ["O", 0.792, 0.3404, 0.6986], ["O", 0.6007, 0.9748, 0.9374], ["O", 0.4703, 0.4768, 0.6197], ["O", 0.2299, 0.8584, 0.605], ["O", 0.6224, 0.2715, 0.9805], ["O", 0.9391, 0.9468, 0.8247], ["Hf", 0.3605, 0.969, 0.5478], ["Sm", 0.5688, 0.8875, 0.275], ["Hf", 0.3152, 0.6924, 0.3371], ["O", 0.4369, 0.559, 0.3967], ["O", 0.4971, 0.0353, 0.4151], ["O", 0.4152, 0.2737, 0.4483], ["O", 0.7218, 0.5378, 0.0703], ["O", 0.3915, 0.8429, 0.9261], ["O", 0.9148, 0.5386, 0.9458], ["O", 0.287, 0.102, 0.6486], ["O", 0.8554, 0.3285, 0.1617], ["O", 0.0348, 0.7301, 0.5813], ["O", 0.5739, 0.2791, 0.2195], ["Hf", 0.4431, 0.1824, 0.3013], ["Hf", 0.0462, 0.607, 0.4287], ["Hf", 0.8934, 0.5135, 0.136], ["Sm", 0.0999, 0.8821, 0.9767], ["O", 0.7522, 0.9036, 0.3856], ["O", 0.6134, 0.8076, 0.5876], ["O", 0.4709, 0.4973, 0.1001], ["O", 0.2293, 0.0234, 0.4281], ["O", 0.4677, 0.0531, 0.1652], ["O", 0.903, 0.7074, 0.3863], ["Hf", 0.1771, 0.4032, 0.228], ["Hf", 0.6272, 0.1442, 0.8583], ["O", 0.4243, 0.6861, 0.6922], ["Hf", 0.946, 0.4294, 0.705], ["O", 0.1927, 0.3589, 0.4054], ["Sm", 0.8597, 0.358, 0.3929], ["Sm", 0.6509, 0.0126, 0.5564], ["O", 0.0725, 0.738, 0.8282], ["O", 0.6298, 0.4775, 0.7983], ["O", 0.9383, 0.6895, 0.1422], ["O", 0.3934, 0.3641, 0.8472]]}, "run_times": ["r²SCAN and HSE06 on the channel's crystal in our DFT code (8 atoms): 8 s on 16 vCPUs (Intel Xeon).", "melt, quench and vibrations of the glass with PET-MAD, 6 runs (97 atoms): 1,700 to 1,896 s each on 4 vCPUs (AMD EPYC).", "r²SCAN relaxation of the glass in our DFT code, 6 runs (97 atoms): 146 to 876 s each on 16 vCPUs (AMD EPYC, Intel Xeon).", "levels of the glass in our DFT code, once with HSE06 and twice with dielectric-dependent PBE0, 6 runs (97 atoms): 410 to 712 s each on 16 vCPUs (AMD EPYC, Intel Xeon).", "melt and quench of the insulator on the channel with PET-MAD, 10 runs (274 atoms): 766 to 1,724 s each on 16 vCPUs (AMD EPYC, Intel Xeon).", "r²SCAN relaxation of the stack in our DFT code, 10 runs (370 atoms): 280 to 985 s each on 16 vCPUs (Intel Xeon)."]}